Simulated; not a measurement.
{"formula": "Tl2PbPuBr8", "space_group": "P2/m", "property": "relaxed structure and formation energy", "method": {"name": "r²SCAN+rVV10", "program": "dft", "known_error": "On compounds of Pa to Cm in our tests, with or without rVV10, it missed over 50 measured formation enthalpies by 0.07 to 0.08 eV per atom and 147 volumes by 2.2% on average."}, "notes": ["A learned potential took the relaxation's first steps, and DFT finished it. No distortion of lower symmetry was looked for, except any that an order of spins or orbitals brings, so the crystal may be unstable against one.", "The values with spin–orbit coupling rest on a further run, with no atom moved and the spins started along c. All the others leave it out. With Pa to Cm we haven't tested the coupling's effect on the formation energy against measurement, and it can differ much between functionals and between programs.", "The hull is built from a list of measured and predicted phases of these elements, in the same method. Most of those were relaxed by a learned potential and then loosely by DFT, which in a few left the potential's cell as it was.", "In our tests the cohesive energies of Th to Cm missed by up to 1 eV per atom.", "Without spin–orbit coupling, which lowers free atoms of Tl, Pb, Bi and Po, the cohesive energy is too high.", "The density takes Pu's mass number as 244.", "A label such as Br1 counts that element's sites, in the structure's order.", "Our list of phases has no other structure of this formula, so none was compared.", "A partly filled 5f shell has several states in r²SCAN, and a calculation can end in one that is up to 0.1 eV per atom above the lowest, with another gap and another ranking of the magnetic orders.", "The moments on plutonium are the spins alone, without the orbital moment, which opposes the spin and is usually as large or larger. The real moments on plutonium, and their order, may be quite different, or they may vanish. With five 5f electrons plutonium's real moment is about 1 μB at most, and with six it is zero, so a larger spin here doesn't mean a larger real moment.", "Plutonium has no stable isotope, so this crystal is radioactive.", "Its gap is called direct or indirect in the zone of the magnetic cell, which is twice as large as the crystal's primitive cell and folds its bands. r²SCAN puts the filled 5f levels of plutonium too high and the empty ones too low, so the real gap may be much wider than r²SCAN's, as it was by 1.5 to 2 eV in our tests of three dioxides.", "Its two gaps alone don't show whether spin–orbit coupling has inverted the bands.", "r²SCAN+rVV10 can choose the wrong magnetic order, or give one to a crystal that really has none."], "structure": {"cell": {"a": 6.537, "b": 8.699, "c": 7.858, "beta": 89.62}, "sites": [["Tl", "2i", 0, 0.2519, 0], ["Pb", "1g", 0.5, 0, 0.5], ["Pu", "1h", 0.5, 0.5, 0.5], ["Br", "2m", 0.2551, 0, 0.1835], ["Br", "2n", 0.308, 0.5, 0.1944], ["Br", "4o", 0.2434, 0.2713, 0.6288]], "relaxed_in": "r²SCAN+rVV10", "before_relaxation": {"source": "a calculated one from the Alexandria database", "space_group": "P2/m", "cell": {"a": 7.106, "b": 8.996, "c": 7.614, "beta": 91.79}, "sites": [["Tl", "2i", 0, 0.2471, 0], ["Pb", "1g", 0.5, 0, 0.5], ["Pu", "1h", 0.5, 0.5, 0.5], ["Br", "2m", 0.2561, 0, 0.1723], ["Br", "2n", 0.3004, 0.5, 0.1885], ["Br", "4o", 0.2701, 0.2722, 0.6272]]}}, "values": {"formation_energy_eV_per_atom": -1.193, "energy_above_hull_meV_per_atom": 80, "cohesive_energy_eV_per_atom": 3.14, "band_gap_eV": 0.19, "gap_is_direct": false, "least_direct_gap_eV": 0.21, "density_g_per_cm3": 5.57, "volume_Å3_per_atom": 37.24, "magnetic_order": "antiferromagnetic", "kind_of_order_is_decided_in_this_method": true, "net_moment_μB_per_formula_unit": 0.0, "formation_energy_with_spin_orbit_eV_per_atom": -1.151, "band_gap_with_spin_orbit_eV": 0.34, "dimensions_of_bonding": 3, "is_polar": false, "nearest_neighbours_Å": {"Pu–Br": 2.72, "Pb–Br": 2.97, "Tl–Br": 3.11}, "neighbours": {"Tl": "6 Br (2 at 3.11, 2 at 3.32 and 2 at 3.33 Å) [TlBr₆ octahedron, angles 81 to 101°]", "Pb": "6 Br (2 at 2.97 and 4 at 3.06 Å) [PbBr₆ octahedron, angles 79 to 101°]", "Pu": "6 Br (2 at 2.72 and 4 at 2.79 Å) [PuBr₆ octahedron]", "Br1": "1 Pb at 2.97 Å and 2 Tl at 3.11 Å", "Br2": "1 Pu at 2.72 Å and 2 Tl at 3.33 Å", "Br3": "1 Pu at 2.79 Å, 1 Pb at 3.06 Å and 1 Tl at 3.32 Å"}, "lowest_mixture_of_other_formulas": [{"formula": "Tl2PuBr6", "space_group": "P2_1/c", "share_of_atoms": 0.75, "formation_energy_eV_per_atom": -1.346, "structure_is_from": "Alexandria"}, {"formula": "PbBr2", "space_group": "Pnma", "share_of_atoms": 0.25, "formation_energy_eV_per_atom": -1.055, "structure_is_from": "the Materials Project"}], "energy_above_that_mixture_meV_per_atom": 80}, "notes_on_the_results": {"notes": ["Through its 6 Br, Tl shares edges with 2 Tl, and corners with 4 Pb and 4 Pu. Through its 6 Br, Pb shares edges with 2 Pu, and corners with 8 Tl. Through its 6 Br, Pu shares edges with 2 Pb, and corners with 8 Tl.", "The formation energy is relative to hcp Tl, fcc Pb, distorted δ-Pu (not its usual form, antiferromagnetic in r²SCAN+rVV10, unlike the real metal) and solid Br₂."]}, "run_times": {"relaxation_and_ground_state": ["The learned potential PET-OMat, first guess at the structure, which DFT may not use (12 atoms): 8 s on 4 vCPUs (AMD EPYC).", "r²SCAN+rVV10 single point (12 atoms, 24 k-points, spin-polarised): 2.4 min on 4 vCPUs (Intel Xeon).", "r²SCAN+rVV10 single point, 21 runs (spin-polarised): from 19 s (12 atoms, 72 k-points, light settings) to 3.3 min (24 atoms, 30 k-points, light settings) on 16 vCPUs, summing to 25 min.", "r²SCAN+rVV10 relaxation, with its SCF unconverged (12 atoms, 48 k-points, spin-polarised, 4 steps): 4.9 min on 16 vCPUs (AMD EPYC).", "r²SCAN+rVV10 relaxation, 5 runs (spin-polarised): from 3.9 min (12 atoms, 192 k-points, 4 steps) to 18 min (12 atoms, 48 k-points, 15 steps) on 16 vCPUs, summing to 39 min.", "r²SCAN+rVV10 relaxation, 2 runs (24 atoms, spin-polarised): 4.2 min (54 k-points, 2 steps) and 4.7 min (24 k-points, 4 steps) on 32 vCPUs (Intel Xeon).", "r²SCAN+rVV10 single point with band energies, 4 runs (24 atoms, spin-polarised): from 4.1 min (54 k-points, bands at 25 k-points) to 9.1 min (54 k-points, bands at 68 k-points) on 16 vCPUs, summing to 23 min.", "r²SCAN+rVV10+SOC single point with band energies, 2 runs (24 atoms, 16 k-points): 15 min (bands at 11 k-points) and 42 min (with a search for the band edges over many further k-points) on 16 vCPUs.", "Together these used 45 vCPU-hours."]}}